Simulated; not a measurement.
{"formula": "IrF3", "space_group": "R-3c", "property": "surface energy and band edges", "of": {"face": "(1 0 -1 0)", "termination": "IrF3, with IrF3 at 1.43 Å beneath it as cut"}, "method": {"name": "r²SCAN on a slab, with HSE06 for the band edges that are marked so", "program": "dft", "known_error": "In our tests on ten faces, ionisation energies were on average 0.4 eV off in HSE06 and 0.8 in r²SCAN, and up to 1.1 and 1.7 too low (MgO), and seven faces' affinities 0.3 and 0.4 eV off on average, and up to 0.9 and 1.2; the surface energy is untested."}, "notes": ["The band edges are the crystal's own, and leave out the face's states in the gap.", "The cut breaks 11.8 Ir–F (2.01 Å) bonds per nm², for the two new faces together.", "The slab is bare and stoichiometric. A learned potential (PET-OMat) chose its cut and starting positions, from which r²SCAN relaxed it, with its middle held. A reconstruction may have been missed.", "The values leave out spin–orbit coupling.", "The remaining notes are on the crystal's structure and ground state.", "In our tests on compounds of Rh, Ir, Pd, Pt or Au with oxygen or a halogen, the gap in r²SCAN was typically 30 to 50% narrower than HSE06's, which may itself be too wide."], "structure": {"cell": {"a": 4.94, "c": 13.723}, "sites": [["Ir", "6b", 0, 0, 0], ["F", "18e", 0.3301, 0, 0.25]], "relaxed_in": "r²SCAN", "starting_structure": "a measured one from the Crystallography Open Database", "slab": {"atoms": 96, "thickness_A": 17.1, "surface_cell": {"a": 4.94, "b": 13.72, "gamma": 90.0}}}, "values": {"surface_energy_J_per_m2": 1.62, "ionisation_energy_eV": 6.45, "electron_affinity_eV": 4.78, "ionisation_energy_hse06_eV": 7.08, "electron_affinity_hse06_eV": 3.85, "gap_at_face_eV": 0.53, "empty_surface_states_below_conduction_bottom_eV": 1.13, "tensile_surface_stress_averaged_over_directions_N_per_m": 0.6, "outer_atoms_move_out_from_slab_middle_A": {"F": {"least": -0.14, "greatest": 0.69}, "Ir": -0.05}}, "ground_state": {"method": "r²SCAN", "program": "dft", "energy_above_hull_meV_per_atom": 0, "magnetic_order": "none"}, "run_times": {"this_property": ["The learned potential PET-OMat, first guess at the structure, which DFT may not use (8 atoms): 8 s on 4 vCPUs (AMD EPYC).", "The learned potential PET-OMat, screening and relaxations of candidate slabs, 3 runs (at most 128 atoms): from 59 s (1 face) to 8.8 min (13 faces) on 16 vCPUs, summing to 11 min.", "r²SCAN relaxation in a fixed cell, 8 runs (cell with vacuum): from 38 s (48 atoms, 8 k-points, 8 steps) to 2.5 min (80 atoms, 40 k-points, 5 steps) on 16 vCPUs (AMD EPYC), summing to 11 min.", "r²SCAN single point, 11 runs: from 18 s (48 atoms, 15 k-points, cell with vacuum) to 4.0 min (80 atoms, 77 k-points, cell with vacuum) on 16 vCPUs, summing to 13 min.", "r²SCAN single point (8 atoms, 432 k-points): 12 s on 4 vCPUs (AMD EPYC).", "r²SCAN single point with band energies, 3 runs (cell with vacuum): from 99 s (96 atoms, 18 k-points, bands at 18 k-points) to 3.4 min (80 atoms, 66 k-points, bands at 22 k-points) on 16 vCPUs (AMD EPYC), summing to 7.9 min.", "r²SCAN single point with band energies, 2 runs (8 atoms, bands at 1 k-point): 5 s (108 k-points) and 7 s (100 k-points) on 4 vCPUs (AMD EPYC).", "HSE06 single point with band energies (8 atoms, 100 k-points, bands at 1 k-point): 10 s on 16 vCPUs (AMD EPYC).", "HSE06 single point, 3 runs (cell with vacuum): from 53 min (48 atoms, 15 k-points) to 3.4 h (64 atoms, 8 k-points) on 16 vCPUs (AMD EPYC), summing to 6.2 h.", "Together these used 111 vCPU-hours.", "These runs were for 3 cuts of its faces together."]}}